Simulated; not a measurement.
{"material": "amorphous Sb₂₄Te₇₆", "family": "chalcogenide glasses", "design": {"Ge": 0, "As": 0, "Sb": 24, "Si": 0, "Ga": 0, "chalcogens": {"Te": 100}}, "nominal_atomic_percent": {"Sb": 24, "Te": 76.0}, "method": "One small cell of this glass, which a learned potential quenched from the melt. r²SCAN-D3 in the DFT code relaxed the atoms without spin, in a cell whose volume the potential had set, and HSE06 was run on the result. A gap lies between a cell's highest filled and lowest empty levels at Γ. The gap without tail states leaves about four orbitals per hundred atoms out of each band. The formation energy is from the elements' crystals, with no correction. The quench is many orders of magnitude faster than any real melt's, and the glass has no hydrogen or pores, so a deposited film may be denser or lighter. This composition may crystallise or unmix when it is really melted. In tests r²SCAN-D3 lowered the potential's resting cells by 20 to 75 meV/atom, so the potential's structures are approximate. No glass with Sb and without Ge was compared with measurements. In such selenides this potential has given Sb four Se at 2.72 Å, where measured Ge–Ga–Sb–Se glasses have three at 2.58 Å, so this network may be its artefact.", "check_against_measurements": "None of these values has been checked against measurements.", "atoms_in_the_cell": {"Sb": 20, "Te": 63}, "shows_crystalline_order": false, "formation_energy_ev_per_atom": 0.047, "r2scan_gap_ev": 0.242, "r2scan_gap_without_tail_states_ev": 0.627, "hse06_gap_ev": 0.352, "hse06_gap_without_tail_states_ev": 0.837, "relaxation": {"converged": true, "steps": 10, "energy_change_ev": -2.563, "largest_force_left_ev_per_angstrom": 0.045}, "structure_from_the_learned_potential": {"cubic_cell_side_angstrom": 14.202, "positions_angstrom": {"Sb": [[12.265, 7.268, 2.087], [11.074, 4.412, 10.548], [7.802, 6.718, 10.305], [4.195, 2.586, 13.82], [4.179, 9.807, 4.376], [0.932, 8.711, 11.456], [10.816, 13.853, 1.038], [10.641, 0.617, 9.025], [10.865, 3.871, 4.016], [5.513, 11.73, 8.39], [11.397, 3.491, 0.199], [1.339, 1.764, 11.415], [7.151, 12.478, 2.405], [6.156, 5.331, 1.81], [2.744, 5.304, 9.449], [13.451, 7.217, 7.791], [10.754, 9.586, 9.879], [4.907, 0.552, 5.458], [13.9, 10.337, 5.253], [8.457, 7.179, 4.805]], "Te": [[5.665, 6.699, 4.291], [2.032, 4.366, 5.324], [13.144, 5.57, 4.272], [2.654, 13.271, 2.649], [1.68, 8.085, 3.879], [4.499, 1.474, 10.765], [12.566, 12.388, 12.05], [1.527, 2.746, 8.462], [2.307, 6.809, 6.822], [1.244, 11.314, 13.055], [13.589, 5.584, 0.258], [13.202, 11.399, 2.75], [6.138, 6.478, 7.927], [4.653, 3.548, 5.851], [2.027, 0.713, 14.088], [9.692, 5.865, 2.13], [9.946, 12.932, 11.042], [13.094, 3.719, 7.961], [13.883, 9.799, 8.928], [9.631, 5.809, 12.687], [5.019, 8.257, 0.211], [8.371, 9.805, 3.035], [9.481, 13.742, 3.49], [12.496, 2.32, 12.012], [10.514, 7.028, 8.642], [2.449, 11.968, 5.253], [0.715, 9.439, 1.479], [7.034, 4.023, 13.159], [10.953, 9.78, 0.02], [8.918, 2.757, 9.789], [3.347, 9.935, 7.858], [3.649, 8.379, 10.263], [14.16, 6.059, 10.358], [2.269, 4.302, 12.421], [10.009, 10.654, 6.686], [5.331, 3.796, 9.354], [11.45, 8.563, 5.334], [6.252, 13.659, 12.618], [7.484, 3.047, 2.977], [12.186, 1.846, 6.09], [9.295, 4.757, 6.199], [2.261, 7.348, 14.066], [1.722, 1.647, 3.807], [4.289, 10.827, 1.674], [11.951, 8.167, 12.228], [3.825, 14.01, 8.126], [12.694, 1.613, 1.918], [9.112, 1.594, 14.025], [7.243, 1.647, 6.636], [3.559, 4.249, 1.876], [13.838, 13.569, 9.866], [5.493, 6.23, 12.156], [8.131, 11.961, 13.868], [6.231, 11.948, 5.389], [0.379, 0.233, 5.822], [8.651, 13.556, 7.363], [7.987, 9.458, 10.841], [5.662, 1.078, 2.348], [4.974, 11.434, 11.506], [8.292, 8.625, 0.553], [2.311, 12.544, 10.745], [12.328, 12.351, 6.633], [7.424, 8.847, 6.977]]}}, "structure_relaxed_by_dft": {"cubic_cell_side_angstrom": 14.202, "positions_angstrom": {"Sb": [[12.439, 7.12, 2.236], [11.173, 4.385, 10.463], [8.02, 6.673, 10.167], [4.124, 2.644, 13.967], [4.21, 9.86, 4.369], [1.195, 8.933, 11.633], [10.504, 13.84, 1.055], [10.589, 0.487, 9.045], [10.761, 3.848, 4.297], [5.647, 11.719, 8.677], [11.57, 3.526, 0.304], [0.998, 1.532, 11.317], [6.899, 12.417, 2.386], [6.242, 5.404, 1.81], [2.713, 5.095, 9.593], [13.703, 7.192, 7.899], [10.788, 9.672, 9.589], [4.897, 0.814, 5.335], [13.945, 10.466, 5.178], [8.429, 7.381, 4.636]], "Te": [[5.523, 7.022, 4.19], [1.926, 4.196, 5.383], [12.994, 5.576, 4.648], [2.659, 13.379, 2.574], [1.524, 8.052, 4.065], [4.488, 1.356, 10.439], [12.578, 12.407, 12.069], [1.471, 2.583, 8.61], [2.327, 6.715, 6.844], [1.293, 11.443, 13.253], [13.791, 5.376, 0.49], [13.322, 11.379, 2.568], [6.226, 6.643, 7.899], [4.646, 3.727, 5.67], [2.014, 0.863, 0.251], [9.849, 5.647, 2.165], [9.948, 12.667, 10.961], [13.018, 3.69, 8.151], [13.949, 9.853, 8.668], [9.821, 5.764, 12.764], [5.101, 8.17, 14.005], [8.721, 10.111, 2.899], [9.206, 13.726, 3.526], [12.413, 2.152, 12.016], [10.456, 6.991, 8.398], [2.267, 12.153, 5.51], [0.684, 9.271, 1.472], [7.549, 4.114, 13.249], [11.084, 9.493, 0.049], [8.989, 2.759, 9.689], [3.456, 9.969, 8.036], [3.724, 8.348, 10.27], [14.148, 6.124, 10.521], [2.111, 4.025, 12.368], [10.117, 10.727, 6.573], [5.395, 3.798, 9.574], [11.479, 8.479, 5.476], [6.684, 13.979, 12.53], [7.476, 3.04, 2.975], [11.912, 1.925, 6.385], [8.757, 4.894, 6.096], [2.439, 7.342, 13.822], [1.482, 1.627, 3.773], [4.072, 10.772, 1.715], [11.991, 8.17, 12.014], [3.782, 13.914, 8.226], [12.423, 1.515, 2.096], [9.066, 1.49, 13.643], [7.332, 1.662, 6.517], [3.584, 4.539, 1.781], [13.739, 13.338, 9.709], [5.608, 6.017, 12.167], [8.02, 11.998, 13.927], [6.017, 12.022, 5.374], [0.399, 0.156, 5.932], [8.451, 13.491, 7.567], [8.042, 9.416, 10.661], [5.546, 1.104, 2.441], [5.033, 11.676, 11.612], [8.516, 8.493, 0.636], [2.349, 12.494, 10.849], [12.15, 12.69, 5.801], [7.475, 8.917, 6.884]]}}, "run_times": ["a learned potential's quench at 0.5 K/ps in LAMMPS, 4 melts to a run, 4 runs (400 atoms): 4,987 to 5,058 s each on 4 vCPUs (AMD EPYC).", "a learned potential's quench of 6 small cells in LAMMPS (82 atoms): 274 s on 4 vCPUs (AMD EPYC).", "r²SCAN-D3 relaxation, 6 runs (77 to 83 atoms): 128 to 1,334 s each on 16 vCPUs (AMD EPYC, Intel Xeon).", "r²SCAN-D3 single point, 6 runs (77 to 83 atoms): 9 to 28 s each on 16 vCPUs (AMD EPYC, Intel Xeon).", "HSE06 single point, 6 runs (77 to 83 atoms): 30 to 166 s each on 16 vCPUs (AMD EPYC, Intel Xeon)."]}